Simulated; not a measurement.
{"formula": "V4W4Mo5", "space_group": "C2/m", "property": "Bader charges", "method": {"name": "r²SCAN, with Bader's analysis of the density", "program": "our DFT code", "known_error": "In our tests on over 100 crystals, our DFT code's and VASP's mean charges of an element differed by 0.01 e in the median, and by about 0.3 e at most, in perchlorates, where our DFT code's match a calculation with all the electrons."}, "notes": ["Sites are numbered by element in the order of the structure's list, and are given only where an element's atoms differ by 0.05 e or more.", "A Bader charge is not an oxidation state: in a salt it's usually smaller, and in an alloy it also counts how the atoms share the space.", "Our own script averages the atoms' charges, and gives any maximum of the density on a bond between two like atoms of a non-metal or metalloid to those atoms.", "Electrons between the atoms, as in an electride, count as an atom's unless the density has a maximum there.", "The values leave out spin–orbit coupling."], "values": {"mean_charges_e": {"V": 0.61, "W": -0.45, "Mo": -0.13}, "charges_of_unlike_sites_e": {"W1": -0.52, "W2": -0.39, "Mo1": -0.03, "Mo2": -0.1, "Mo3": -0.21}, "mean_basin_volumes_Å3": {"V": 11.2, "W": 17.7, "Mo": 15.8}}, "structure": {"cell": {"a": 12.795, "b": 4.401, "c": 8.062, "beta": 120.97}, "sites": [["V", "4i", 0.0754, 0, 0.6878], ["V", "4i", 0.3871, 0, 0.4634], ["W", "4i", 0.1534, 0, 0.3875], ["W", "4i", 0.2324, 0, 0.0797], ["Mo", "2a", 0, 0, 0], ["Mo", "4i", 0.3057, 0, 0.7667], ["Mo", "4i", 0.462, 0, 0.1597]], "relaxed_in": "r²SCAN", "starting_structure": "a calculated one from the Alexandria database"}, "ground_state": {"method": "r²SCAN", "program": "our DFT code", "energy_above_hull_meV_per_atom": 34, "magnetic_order": "none"}, "run_times": {"this_property": ["Our DFT code, r²SCAN single point with Bader charges (13 atoms, 450 k-points): 34 s on 16 vCPUs (AMD EPYC)."]}}